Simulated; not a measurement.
{"formula": "Ba6Rh2PtAu", "space_group": "R3", "property": "Mössbauer parameters", "of": {"nucleus": "197Au"}, "method": {"name": "r²SCAN", "program": "dft", "known_error": "Those of linear gold(I) were 11 to 38% too small, and those of square-planar gold(III) up to 1.9 mm/s off, most of all where the measured one is near zero."}, "notes": ["Spin–orbit coupling is left out, which can move the gradients at and beside Pt and Au. In our tests it moved some heavy elements' by next to nothing, and Bi's in Bi₂Se₃ by over half.", "The line was fitted to shifts from −1.47 to +2.45 mm/s, so one outside that range may be further off."], "values": {"sites": {"Au": {"isomer_shift_mm_per_s": null, "quadrupole_splitting_mm_per_s": -1.25, "Vzz_1e21_V_per_m2": -11.8, "asymmetry": 0, "Vzz_axis": "along c"}}}, "structure": {"cell": {"a": 7.853, "c": 21.724}, "sites": [["Ba", "9b", 0.0049, 0.3534, 0], ["Ba", "9b", 0.0128, 0.6359, 0.5037], ["Rh", "3a", 0, 0, 0.2421], ["Rh", "3a", 0, 0, 0.7395], ["Pt", "3a", 0, 0, 0.9307], ["Au", "3a", 0, 0, 0.4334]], "relaxed_in": "r²SCAN", "starting_structure": "a calculated one from the Alexandria database"}, "ground_state": {"method": "r²SCAN", "program": "dft", "energy_above_hull_meV_per_atom": 68, "magnetic_order": "none", "kind_of_order_is_decided_in_this_method": false}, "notes_on_the_results": {"notes": ["The parameters are for atoms at rest. Velocities are for the γ ray of 77.3 keV. The splitting has the sign of eQVzz, for the ground level's tabulated quadrupole moment Q of +547 mb (Stone, IAEA, INDC(NDS)-0833, 2021).", "At Au the isomer shift comes out as +8.63 mm/s.", "By Löwdin's projections in the DFT code, Au's d orbitals hold 9.74 electrons, and dxy + dx²−y² − (dxz + dyz)/2 − dz² is 0.00, with z along the axis of Vzz. These counts move charge from anions to cations, so they compare only between sites with like neighbours, and to about 0.03 electron. A positive imbalance makes Vzz more positive, but uneven p orbitals, which aren't counted, often outweigh it.", "The isomer shift is against a source in Pt, from the density at the nucleus by a straight line that is fitted to the measured shifts of 12 sites. It misses those by nearly a fifth of their range, so the shift isn't given as a value."]}, "run_times": {"this_property": ["r²SCAN single point with electric field gradients (10 atoms, 11×11×11 k-mesh): 3.6 min on 16 vCPUs (Intel Xeon).", "r²SCAN single point with electric field gradients on a coarser k-mesh as a check (10 atoms, 448 k-points): 2.5 min on 4 vCPUs (Intel Xeon).", "r²SCAN single point (10 atoms, 245 k-points): 27 s on 16 vCPUs (AMD EPYC).", "Together these used 74 vCPU-minutes."]}}